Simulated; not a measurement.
{"formula": "TaV2", "space_group": "Fd-3m", "property": "a calculation that gave no result", "of": "relaxed structure and ground state", "method": {"name": "LAK", "program": "VASP 6.6.1", "in_general": "The crystal is relaxed with density functional theory in VASP, a plane-wave PAW code, using LAK, a meta-GGA functional, with spin. DFT starts from a learned potential's guess (PET-MAD or PET-OMat) where that lies near the starting structure, and from the starting structure too where the guess goes far. A few collinear magnetic orders are tried wherever a moment survives, and the relaxation keeps the starting symmetry unless such an order lowers it. All this is at 0 K, for perfectly ordered crystals, without zero-point energy, spin–orbit coupling, a Hubbard U or long-range dispersion forces. VASP gives the energies, forces and stresses, and our own optimiser moves the atoms and the cell, with the stress corrected for the finite cutoff."}, "notes": ["Its times may leave out other runs that it had begun."], "structure": {"relaxed_in": null, "starting_structure": "a measured one from the Crystallography Open Database", "before_relaxation": {"space_group": "Fd-3m", "origin_choice": 2, "cell": {"a": 7.16}, "sites": [["Ta", "8a", 0.125, 0.125, 0.125], ["V", "16d", 0.5, 0.5, 0.5]]}}, "notes_on_the_results": {"notes": ["The electrons did not reach self-consistency."]}, "run_times": {"this_calculation": ["VASP, LAK single point, with its SCF unconverged, 2 runs (6 atoms, 4×4×4 k-mesh, spin-polarised, light settings): 5.5 to 8.6 min each on 4 vCPUs.", "VASP, check of an input that wasn't run, unfinished: 2 s on 4 vCPUs (AMD EPYC).", "Together these used 57 vCPU-minutes."]}}